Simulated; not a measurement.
{"formula": "CaC6", "space_group": "R-3m", "property": "surface energy and work function", "of": {"face": "(0 0 0 1)", "termination": "half a plane of Ca, with 6 C at 2.23 Å beneath it as cut"}, "method": {"name": "r²SCAN on a slab", "program": "dft", "known_error": "In our r²SCAN tests, work functions were 0.2 eV too low on average and up to 0.7 (37 faces of 16 crystals), and five elements' mean surface energies within 21% of measurement; compounds' are untested."}, "notes": ["The surface stress is rough: in our test on one face of a metal, it went from 0.8 to 1.9 N/m with the mesh and the thickness.", "The cut leaves half of one plane on each side, and a face that ends in a whole plane can have very different values.", "The cut breaks 37.0 Ca–C (2.66 Å) bonds per nm², for the two new faces together.", "The slab is bare and stoichiometric. A learned potential (PET-OMat) chose its cut and starting positions, from which r²SCAN relaxed it. A reconstruction may have been missed, and no other thickness was tried."], "caution": "Some of these results are doubtful; see the notes after them.", "structure": {"cell": {"a": 4.329, "c": 13.371}, "sites": [["Ca", "3a", 0, 0, 0], ["C", "18g", 0.3332, 0, 0.5]], "relaxed_in": "r²SCAN", "starting_structure": "a calculated one from the Materials Cloud three-dimensional crystals database, as copied in the data set Massive Atomic Diversity", "slab": {"atoms": 42, "thickness_A": 13.4, "surface_cell": {"a": 4.33, "b": 7.5, "gamma": 90.0}}}, "values": {"surface_energy_J_per_m2": 0.67, "work_function_eV": 3.14, "tensile_surface_stress_averaged_over_directions_N_per_m": 1.9, "outer_atoms_move_out_from_slab_middle_A": {"Ca": -0.03}}, "ground_state": {"method": "r²SCAN", "program": "dft", "energy_above_hull_meV_per_atom": 37, "magnetic_order": "none"}, "notes_on_the_results": {"notes": ["The final run, on a finer mesh than the relaxation's, leaves forces of up to 0.11 eV/Å, so the moves are rough.", "Another cut of this face gives 0.42 J/m², as the mean of its two sides."]}, "run_times": {"this_property": ["The learned potential PET-OMat, first guess at the structure, which DFT may not use (7 atoms): 9 s on 4 vCPUs (AMD EPYC).", "The learned potential PET-OMat, screening and relaxations of candidate slabs (at most 112 atoms, 14 faces): 12 min on 16 vCPUs (AMD EPYC).", "r²SCAN relaxation in a fixed cell, 2 runs (cell with vacuum): 9 s (21 atoms, 81 k-points, 5 steps) and 22 s (42 atoms, 45 k-points, 7 steps) on 16 vCPUs (AMD EPYC).", "r²SCAN single point, 4 runs: from 16 s (7 atoms, 2,535 k-points) to 3.7 min (42 atoms, 104 k-points, cell with vacuum) on 4 vCPUs, summing to 5.5 min.", "Together these used 3.6 vCPU-hours.", "These runs were for 2 cuts of its faces together."]}}